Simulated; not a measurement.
{"formula": "CaF2", "space_group": "Fm-3m", "property": "a dopant's or impurity's charge states, levels and formation energy", "of": {"defect": "Ni on Ca's site"}, "series": ["Guests on Ca's site in CaF2 (Fm-3m)", "Ni on Ca's site in different crystals"], "results": {"r²SCAN": {"method": {"name": "r²SCAN supercell at one k-point, searched from several starting structures in PBEsol, corrected for its size, and set against HSE06's band edges", "program": "VASP 6.6.1 for the supercells and the alignment of the band edges, and our DFT code for the host's permittivities, gap in HSE06 and competing phases, with our own scripts for the search, the relaxations and the size correction", "known_error": "As it's run here, against 45 measured levels of 3d metals on a site (19 in Si or Ge), this method was 0.21 eV off on average, or 17% of the gap (101% at worst), and mostly too high, where guessing mid-gap is 24% off. Any that it didn't find in the gap (8) count as at its edge. That missed our pass mark, since it often mistook the change from one guest to another. As it's run here, 30 levels of 3d metals were 0.19 eV from measured ones on average, or 22% of their mean depth, and mostly too high. Any that it didn't find in the gap (1) count as at its edge. The tests of the method as it's run here weren't blind: the calculation, and our rules for which values count, were refined after results on those cases had been seen, though nothing was fitted to them. With earlier builds and no larger supercell, a blind test passed our mark on 28 levels of Ti to Cu, nearly all in tetrahedral semiconductors, whose depths were 0.18 eV from measured ones on average (21% of the mean depth), though both in gaps of over 3.5 eV were 0.8 eV too high. Formation energies were checked only for 8 interstitial 3d metals in Si, and were 0.43 eV (16%) from measured ones on average, and mostly too low.", "formation_energies": "They are VASP's, and aren't shifted to our DFT code's, since no repeat in that code gave one. Only one of the host's elements is set by our DFT code's formation energy of the host. VASP's PAW files here are lighter, and on 247 binary compounds such files' formation energies differed from our DFT code's by 2% on average, but by up to 0.6 eV an ion in oxides."}, "values": {"stable_charges": null, "transition_levels": null, "formation_energy_with_fermi_level_at_valence_band_top_eV": null, "formation_energy_with_fermi_level_in_mid_gap_eV": null}}, "HSE06": {"method": {"name": "HSE06 supercell at one k-point, with the atoms relaxed from where r²SCAN left them after a search in PBEsol, and also from where the other hybrid did, and corrected for its size", "program": "Our DFT code, after the semilocal runs in VASP 6.6.1, with our own scripts for the search, the relaxations and the size correction", "known_error": "As it's run here, against 45 measured levels of 3d metals on a site (19 in Si or Ge), this method was 0.18 eV off on average, or 16% of the gap (101% at worst), where guessing mid-gap is 24% off. Any that it didn't find in the gap (7) count as at its edge. That missed our pass mark, since it often mistook the change from one guest to another. As it's run here, 30 levels of 3d metals were 0.18 eV from measured ones on average, or 21% of their mean depth. Any that it didn't find in the gap (5) count as at its edge. The tests of the method as it's run here weren't blind: the calculation, and our rules for which values count, were refined after results on those cases had been seen, though nothing was fitted to them."}, "values": {"stable_charges": null, "transition_levels": null}}, "DD-RSH-CAM": {"method": {"name": "DD-RSH-CAM supercell at one k-point, with the atoms relaxed from where r²SCAN left them after a search in PBEsol, and also from where the other hybrid did, and corrected for its size", "program": "Our DFT code, after the semilocal runs in VASP 6.6.1, with our own scripts for the search, the relaxations and the size correction", "known_error": "As it's run here, against 42 measured levels of 3d metals on a site (19 in Si or Ge), this method was 0.23 eV off on average, or 19% of the gap (89% at worst), where guessing mid-gap is 24% off. Any that it didn't find in the gap (7) count as at its edge. That missed our pass mark, since it often mistook the change from one guest to another. It gave no value for 3 more. As it's run here, 27 levels of 3d metals were 0.44 eV from measured ones on average, or 51% of their mean depth. We count that as a miss. Any that it didn't find in the gap (7) count as at its edge. It gave no value for 3 more, which may be the harder ones. The tests of the method as it's run here weren't blind: the calculation, and our rules for which values count, were refined after results on those cases had been seen, though nothing was fitted to them."}, "values": {"stable_charges": null, "transition_levels": null}}}, "explaining_quantities": {"about": "These are for the first supercell, and the charges that came out stable, except those whose energy is only an estimate. Each functional relaxes from the last one's structure, and stops once it's predicted to gain under 8 meV more (16 in r²SCAN, after its first step), so distances may be a few hundredths of an Å off its own minimum, or still the last one's. One k-point can split bonds that should be equal, by as much as 6% for a soft centre in a narrow gap, and so a splitting of that size doesn't show a real distortion. A guest's move off its site may be false too. Orbitals are Kohn–Sham ones at the supercell's one k-point, which misses the band edges, and count from that functional's own valence-band top with no correction for the cell's charge, so they aren't transition levels. The nearest atoms needn't all be bonded.", "host_band_edges_on_r²SCAN's_structure_with_the_mean_potentials_aligned": {"r²SCAN": {"valence_band_top_eV": 0.0, "conduction_band_bottom_eV": 8.04}, "HSE06": {"valence_band_top_eV": -1.04, "conduction_band_bottom_eV": 8.41}}, "r²SCAN": {"moments_and_shares": "within VASP's atomic spheres", "nearest_atoms_of_the_replaced_atom_Å": {"F": [2.35, 2.35, 2.35, 2.35, 2.35, 2.35, 2.35, 2.35]}, "by_charge": {"+2": {"is_settled": false, "nearest_atoms_Å": {"F": [1.8, 1.8, 1.81, 1.81, 1.81, 1.81, 3.01, 3.01]}, "guest_off_its_site_Å": 0.0, "the_cell's_moment_μB": 0, "highest_filled_orbital": {"eV": 0.25, "percent_on_the_guest": 0}, "lowest_empty_orbital": {"eV": 1.32, "percent_on_the_guest": 60}}, "+1": {"is_settled": false, "nearest_atoms_Å": {"F": [2.12, 2.12, 2.12, 2.12, 2.12, 2.13, 2.13, 2.13]}, "guest_off_its_site_Å": 0.0, "largest_move_of_a_host_atom_Å": 0.24, "the_cell's_moment_μB": 3, "moment_on_the_guest_μB": 2.12, "highest_filled_orbital": {"eV": -0.05, "percent_on_the_guest": 0}, "lowest_empty_orbital": {"eV": 1.77}}, "0": {"is_settled": false, "nearest_atoms_Å": {"F": [2.1, 2.11, 2.12, 2.12, 2.13, 2.13, 2.67, 2.7]}, "guest_off_its_site_Å": 0.0, "largest_move_of_a_host_atom_Å": 0.34, "the_cell's_moment_μB": 2, "highest_filled_orbital": {"eV": 1.77, "percent_on_the_guest": 90}, "lowest_empty_orbital": {"eV": 4.94, "percent_on_the_guest": 91}}, "-1": {"is_settled": false, "nearest_atoms_Å": {"F": [1.99, 1.99, 1.99, 1.99], "Ca": [3.16, 3.16, 3.16, 3.16]}, "guest_off_its_site_Å": 1.15, "largest_move_of_a_host_atom_Å": 0.2, "the_cell's_moment_μB": 1, "moment_on_the_guest_μB": 1.01, "highest_filled_orbital": {"eV": 5.27, "percent_on_the_guest": 96}, "lowest_empty_orbital": {"eV": 7.87, "percent_on_the_guest": 92}}, "-3": {"is_settled": false, "nearest_atoms_Å": {"F": [2.05, 2.83, 2.87, 2.93, 2.98], "Ca": [2.75, 3.0, 3.01]}, "guest_off_its_site_Å": 1.17, "largest_move_of_a_host_atom_Å": 2.07, "the_cell's_moment_μB": 1, "moment_on_the_guest_μB": 0.94, "highest_filled_orbital": {"eV": 5.83, "percent_on_the_guest": 98}, "lowest_empty_orbital": {"eV": 7.24, "percent_on_the_guest": 90}}}}, "HSE06": {"moments_and_shares": "Hirshfeld's and Voronoi's, in our DFT code", "nearest_atoms_of_the_replaced_atom_Å": {"F": [2.35, 2.35, 2.35, 2.35, 2.35, 2.35, 2.35, 2.35]}, "by_charge": {"+3": {"is_settled": false, "nearest_atoms_Å": {"F": [1.77, 1.78, 1.78, 1.78, 1.78, 3.09, 3.33]}, "guest_off_its_site_Å": 0.1, "largest_move_of_a_host_atom_Å": 1.11, "the_cell's_moment_μB": 1, "moment_on_the_guest_μB": 0.0, "highest_filled_orbital": {"eV": 0.23, "percent_on_the_guest": 0}, "lowest_empty_orbital": {"eV": 3.14, "percent_on_the_guest": 0}}, "+2": {"is_settled": false, "nearest_atoms_Å": {"F": [1.78, 1.78, 3.06, 3.06]}, "guest_off_its_site_Å": 0.0, "largest_move_of_a_host_atom_Å": 0.73, "the_cell's_moment_μB": 0, "highest_filled_orbital": {"eV": 0.24, "percent_on_the_guest": 0}, "lowest_empty_orbital": {"eV": 3.28, "percent_on_the_guest": 58}}, "+1": {"is_settled": false, "nearest_atoms_Å": {"F": [2.1, 2.1, 2.1, 2.11, 2.11, 2.11, 2.11, 2.12]}, "guest_off_its_site_Å": 0.0, "largest_move_of_a_host_atom_Å": 0.25, "the_cell's_moment_μB": 3, "moment_on_the_guest_μB": 2.29, "highest_filled_orbital": {"eV": 0.05, "percent_on_the_guest": 0}, "lowest_empty_orbital": {"eV": 3.72, "percent_on_the_guest": 75}}, "0": {"is_settled": false, "nearest_atoms_Å": {"F": [2.11, 2.12, 2.13, 2.13, 2.14, 2.14, 2.66, 2.68]}, "guest_off_its_site_Å": 0.0, "largest_move_of_a_host_atom_Å": 0.33, "the_cell's_moment_μB": 2, "moment_on_the_guest_μB": 1.83, "highest_filled_orbital": {"eV": 1.08, "percent_on_the_guest": 80}, "lowest_empty_orbital": {"eV": 7.38, "percent_on_the_guest": 88}}, "-1": {"is_settled": false, "nearest_atoms_Å": {"F": [2.02, 2.02, 2.02, 2.02], "Ca": [3.19, 3.19, 3.2, 3.2]}, "guest_off_its_site_Å": 1.09, "largest_move_of_a_host_atom_Å": 0.22, "the_cell's_moment_μB": 1, "moment_on_the_guest_μB": 0.96, "highest_filled_orbital": {"eV": 5.31, "percent_on_the_guest": 91}, "lowest_empty_orbital": {"eV": 9.79, "percent_on_the_guest": 17}}, "-3": {"is_settled": false, "nearest_atoms_Å": {"F": [2.15, 2.86, 2.89, 2.95, 3.0], "Ca": [2.81, 3.01, 3.02]}, "guest_off_its_site_Å": 1.13, "largest_move_of_a_host_atom_Å": 2.07, "the_cell's_moment_μB": 1, "moment_on_the_guest_μB": 1.0, "highest_filled_orbital": {"eV": 6.15, "percent_on_the_guest": 52}, "lowest_empty_orbital": {"eV": 9.63, "percent_on_the_guest": 43}}}}, "DD-RSH-CAM": {"moments_and_shares": "Hirshfeld's and Voronoi's, in our DFT code", "nearest_atoms_of_the_replaced_atom_Å": {"F": [2.35, 2.35, 2.35, 2.35, 2.35, 2.35, 2.35, 2.35]}, "by_charge": {"+4": {"is_settled": false, "nearest_atoms_Å": {"F": [1.71, 1.72, 1.73, 1.73, 1.73, 1.74, 2.74, 3.29]}, "guest_off_its_site_Å": 0.63, "largest_move_of_a_host_atom_Å": 2.15, "the_cell's_moment_μB": 0, "highest_filled_orbital": {"eV": -0.23, "percent_on_the_guest": 0}, "lowest_empty_orbital": {"eV": 8.63}}, "+3": {"is_settled": false, "nearest_atoms_Å": {"F": [1.87, 1.89, 1.89, 1.92, 1.92, 1.99, 2.26, 3.09]}, "guest_off_its_site_Å": 0.41, "largest_move_of_a_host_atom_Å": 1.46, "the_cell's_moment_μB": 3, "moment_on_the_guest_μB": 2.61, "highest_filled_orbital": {"eV": -0.2, "percent_on_the_guest": 0}, "lowest_empty_orbital": {"eV": 8.36, "percent_on_the_guest": 0}}, "+1": {"is_settled": false, "nearest_atoms_Å": {"F": [2.08, 2.08, 2.08, 2.08, 2.09, 2.09, 2.09, 2.09]}, "guest_off_its_site_Å": 0.0, "largest_move_of_a_host_atom_Å": 0.28, "the_cell's_moment_μB": 3, "moment_on_the_guest_μB": 2.64, "highest_filled_orbital": {"eV": 0.15, "percent_on_the_guest": 1}, "lowest_empty_orbital": {"eV": 9.62, "percent_on_the_guest": 85}}, "0": {"is_settled": false, "nearest_atoms_Å": {"F": [2.11, 2.12, 2.13, 2.13, 2.14, 2.14, 2.66, 2.68]}, "guest_off_its_site_Å": 0.0, "largest_move_of_a_host_atom_Å": 0.32, "the_cell's_moment_μB": 2, "moment_on_the_guest_μB": 1.9, "highest_filled_orbital": {"eV": 0.25, "percent_on_the_guest": 28}, "lowest_empty_orbital": {"eV": 13.66, "percent_on_the_guest": 9}}, "-1": {"is_settled": false, "nearest_atoms_Å": {"F": [2.02, 2.02, 2.02, 2.02], "Ca": [3.2, 3.2, 3.21, 3.21]}, "guest_off_its_site_Å": 1.06, "largest_move_of_a_host_atom_Å": 0.25, "the_cell's_moment_μB": 1, "moment_on_the_guest_μB": 0.99, "highest_filled_orbital": {"eV": 6.22, "percent_on_the_guest": 93}, "lowest_empty_orbital": {"eV": 13.74, "percent_on_the_guest": 13}}, "-3": {"is_settled": false, "nearest_atoms_Å": {"F": [2.19, 2.92, 2.94, 2.96, 2.97], "Ca": [2.89, 3.12]}, "guest_off_its_site_Å": 1.05, "largest_move_of_a_host_atom_Å": 2.05, "the_cell's_moment_μB": 1, "moment_on_the_guest_μB": 1.02, "highest_filled_orbital": {"eV": 8.2, "percent_on_the_guest": 52}, "lowest_empty_orbital": {"eV": 13.73, "percent_on_the_guest": 24}}, "-4": {"is_settled": false, "nearest_atoms_Å": {"F": [2.83, 3.0, 3.07, 3.1, 3.15, 3.21, 3.25], "Ca": [2.86, 3.01, 3.03]}, "guest_off_its_site_Å": 1.05, "largest_move_of_a_host_atom_Å": 1.93, "the_cell's_moment_μB": 0, "moment_on_the_guest_μB": 0.81, "highest_filled_orbital": {"eV": 10.04, "percent_on_the_guest": 29}, "lowest_empty_orbital": {"eV": 13.48, "percent_on_the_guest": 22}}}}}, "structure": {"host": {"relaxed_in": "r²SCAN", "relaxed_by": "our DFT code", "cell": {"a": 5.438}, "sites": [["Ca", "4a", 0, 0, 0], ["F", "8c", 0.25, 0.25, 0.25]], "starting_structure": "a measured one from the Crystallography Open Database"}, "defect_in_r²SCAN": {"supercell_vectors_Å": [[-2.719, 5.438, 8.157], [8.157, 5.438, 2.719], [-8.157, 5.438, -2.719]], "the_16_nearest_atoms_from_the_guest_by_charge_Å": {"+2, not settled": [["F", 1.18, -0.73, -1.15], ["F", -1.18, 0.73, 1.15], ["F", -0.77, 1.16, -1.15], ["F", 1.14, 1.17, 0.77], ["F", -1.14, -1.17, -0.77], ["F", 0.77, -1.16, 1.16], ["F", 1.72, 1.78, -1.71], ["F", -1.73, -1.78, 1.7], ["Ca", 2.76, -2.76, -0.02], ["Ca", -2.77, 2.76, 0.01], ["Ca", 2.74, 0.0, 2.79], ["Ca", 2.78, 0.13, -2.75], ["Ca", -2.79, -0.13, 2.75], ["Ca", -2.75, 0.0, -2.8], ["Ca", -0.09, -2.8, 2.75], ["Ca", 0.08, 2.8, -2.75]], "+1, not settled": [["F", -1.22, -1.22, 1.22], ["F", -1.23, 1.22, -1.22], ["F", 1.22, -1.23, -1.23], ["F", 1.22, 1.23, -1.23], ["F", 1.23, -1.23, 1.22], ["F", -1.22, 1.23, 1.23], ["F", 1.23, 1.23, 1.23], ["F", -1.23, -1.23, -1.23], ["Ca", -2.71, -2.71, 0.01], ["Ca", 0.01, -2.71, 2.71], ["Ca", 2.71, 2.71, -0.01], ["Ca", 0.0, -2.71, -2.71], ["Ca", -0.01, 2.72, -2.71], ["Ca", 0.01, 2.72, 2.71], ["Ca", -2.71, 2.72, 0.01], ["Ca", -2.71, 0.0, 2.72]], "0, not settled": [["F", 1.27, -1.09, -1.28], ["F", -1.27, 1.1, 1.27], ["F", 1.28, 1.28, 1.11], ["F", -1.12, 1.28, -1.27], ["F", 1.13, -1.28, 1.27], ["F", -1.28, -1.28, -1.13], ["F", -1.54, -1.55, 1.54], ["F", 1.55, 1.57, -1.55], ["Ca", 2.68, -2.66, -0.01], ["Ca", -2.67, 2.66, 0.0], ["Ca", 0.0, 2.67, 2.67], ["Ca", 2.68, -0.01, 2.67], ["Ca", 0.0, -2.66, -2.68], ["Ca", -2.68, 0.01, -2.68], ["Ca", -0.02, -2.73, 2.72], ["Ca", -2.72, -0.03, 2.74]], "-1, not settled": [["F", 0.22, 1.4, -1.4], ["F", 0.22, -1.4, 1.4], ["F", 0.22, 1.4, 1.4], ["F", 0.22, -1.4, -1.4], ["Ca", 1.57, 0.0, -2.74], ["Ca", 1.6, 0.0, 2.73], ["Ca", 1.59, 2.74, 0.01], ["Ca", 1.58, -2.74, 0.0], ["F", -2.62, -1.46, -1.48], ["F", -2.62, 1.47, -1.48], ["F", -2.63, 1.46, 1.48], ["F", -2.63, -1.46, 1.48], ["F", 2.93, 1.37, -1.38], ["F", 2.93, -1.36, -1.38], ["F", 2.94, -1.37, 1.36], ["F", 2.94, 1.37, 1.36]], "-3, not settled": [["F", 0.67, -1.83, 0.64], ["Ca", 1.96, -0.2, 1.91], ["F", 0.81, 1.23, -2.42], ["F", -2.43, 1.29, 0.82], ["F", -2.23, -1.79, 0.65], ["F", 0.71, -1.81, -2.26], ["Ca", -0.63, 2.24, 1.9], ["Ca", 1.89, 2.26, -0.64], ["F", 1.79, 2.17, 1.78], ["F", -2.24, 1.11, -2.24], ["F", -2.21, -1.83, -2.27], ["F", 0.56, 0.9, 3.5], ["Ca", -0.79, -3.04, 1.9], ["F", 3.52, 0.96, 0.5], ["Ca", 1.96, -3.04, -0.79], ["F", 0.59, -1.74, 3.32]]}}}, "notes": {"on all the methods": ["Charges from +4 to −4 were calculated, in a supercell of 60 atoms whose images lie 10.2 Å apart. There, at one mean-value k-point, away from Γ, VASP relaxed 53 defect structures with PBEsol, and then, with r²SCAN, the best at each charge that the defect held. A relaxation stops, often at its first step in the second functional, once it is predicted to gain under 4 meV more in the first or 8 meV in the second (16 after its first step), and that gain is counted. One that runs out of steps may have up to 50 meV left. The size correction (after Kumagai and Oba) uses a static permittivity of 7.2.", "An electron that might trap itself beside it wasn't sought.", "Only the nearest neighbours are listed, so longer bonds may be left out.", "Every value leaves out spin–orbit coupling, which in r²SCAN hardly changes the host's gap.", "The host was relaxed with its symmetry kept. On a coarser k-mesh that both codes took, VASP's gap with the supercell's PAW files differs from our DFT code's in HSE06 by −0.006 eV (−0.1%), and in DD-RSH-CAM by −0.030 eV (−0.2%).", "DD-RSH-CAM's share of exact exchange comes from the electronic permittivity in r²SCAN, and wasn't made self-consistent. Fitted to the screening in the random-phase approximation on r²SCAN's bands, its inverse range is 1.51 Å⁻¹.", "The search can miss a lower structure. In the quickest 59 settled defects of a random sample, twelve further random starting structures at each charge that they held lowered the least energy at some Fermi level by over 0.1 eV in 8, in r²SCAN's first supercell, and by up to 1.3 eV (26% of that gap). This record's search had no such random structures.", "To scale any error here, 0.1 eV is 1.1% of this crystal's gap in HSE06. The tests and other runs of ours that the methods' notes cite mostly used earlier builds of the programs."], "on r²SCAN": ["The band edges are HSE06's, by our DFT code, 9.4 eV apart, with the top placed by VASP. Aligned by the mean electrostatic potential, HSE06's valence-band top lies 1.04 eV below r²SCAN's, and its conduction-band bottom 0.37 eV above r²SCAN's, whose gap is 8.04 eV with the supercell's settings. Unless it is said below, a deep level stays put while those edges move, so its depth changes by that edge's shift.", "The defect's levels aren't settled, since at a charge of −2 a run didn't finish or didn't settle.", "The study goes on without counting those runs of the defect, so none of the numbers below is settled. As the Fermi level rises through the gap, the defect's charge goes from +2 to +1, then 0, then −1, then −3. (+2/+1) lies 0.89 eV above the valence-band top and 8.56 eV below the conduction-band bottom. (+1/0) lies 2.19 eV above the valence-band top and 7.25 eV below the conduction-band bottom. (0/−1) lies 6.56 eV above the valence-band top and 2.89 eV below the conduction-band bottom. (−1/−3) lies 8.71 eV above the valence-band top and 0.73 eV below the conduction-band bottom. It takes more than one electron at once, but there the charge −2 lies 0.10 eV higher, so near that a negative U isn't shown.", "At a charge of 0, with two unpaired electrons and 91% of the atoms' spin on one Ni, it has 6 F at 2.10 to 2.13 Å, where Ca had 8 F at 2.35 Å (of which 2 F are now 2.69 Å away). At a charge of −1, with one unpaired electron and 92% of the atoms' spin on one Ni, it has 4 F at 1.99 Å, where Ca had 8 F at 2.35 Å (of which 4 F are now 3.35 Å away), and lies 1.2 Å off the site. At a charge of +1, with three unpaired electrons and 72% of the atoms' spin on one Ni, it has 8 F at 2.12 Å, where Ca had 8 F at 2.35 Å. At a charge of +2, it has 6 F at 1.81 Å, where Ca had 8 F at 2.35 Å (of which 2 F are now 3.01 Å away). At a charge of −3, with one unpaired electron and 93% of the atoms' spin on one Ni, it has 1 F at 2.05 Å, where Ca had 8 F at 2.35 Å (of which 7 F are now 2.83 to 3.66 Å away), and lies 1.2 Å off the site, and one F atom has moved 2.1 Å away from the defect's site.", "Where the energy is below zero, the defect would form until it had moved the Fermi level.", "At a charge of −1 the defect can capture a hole from the valence-band top, which frees 6.56 eV. Its luminescence isn't settled, since its levels aren't, so these numbers are only for information. The atoms then move, by 10.1 amu^½ Å in mass-weighted distance, and give 2.42 eV to phonons, so the emission peaks at 4.14 eV. Of that relaxation, 0.67 eV is the correction for the cell's size, mostly for the ions' polarisation beyond it. The motion and its forces are only those within the cell. By the forces that set off that motion, the phonons' mean energy is 33 meV, and so the Huang–Rhys factor is 74. That makes the band 0.66 eV wide at half its height in the cold, and 0.88 eV at 300 K. The two states' parabolas cross 1.8 eV up, which is the classical barrier to capture without light. Any error in HSE06's gap passes into these energies.", "At a charge of +3 and −2 at least one starting structure didn't settle, or moved atoms too far out for this cell, and is left out. Where Ni has a partly filled d or f shell, its levels are less sure, since r²SCAN misplaces such a shell. At a charge of +3 a state with one unpaired electron lay lowest in PBEsol, but had some of its charge in a band. So the one that was kept, with three unpaired electrons, may be an excited state, and that charge more stable than it seems.", "The chemical potentials rest on energies at 0 K in r²SCAN, by our DFT code, of the elements, the host and any competing phases, each relaxed within its symmetry and searched for lower magnetic states in small cells. Those phases were picked from lists of known and predicted crystals by earlier calculations and learned potentials' estimates, so one may have been missed. Unmeasured cells that seem to be only the host with a little of the guest weren't counted.", "The formation energy depends only on the difference between the two chemical potentials, and other pairs may give the same."], "on HSE06": ["The defect's levels aren't settled, since at a charge of −2 a run didn't finish or didn't settle. The study goes on without counting those runs of the defect, so none of the numbers below is settled.", "Our DFT code then relaxed the perfect cell and 13 of the defect's structures in HSE06, on the same lattice. The perfect cell's atoms hardly moved. The valence-band top is the perfect cell's highest level, moved by HSE06's step from its k-point to the true top, and the gap of 9.4 eV is HSE06's by our DFT code.", "At each structure's end our DFT code searched for a lower electronic state, with the net spin free. The atoms were held in that search, so it can miss a state that is lower only once they have moved. At a charge of −2 the state that counts is that search's, with opposed moments and no net spin, and lies 0.07 eV below the state with no net spin from which the search began, which is part of its gain on relaxing.", "At a charge of +3 the defect was also relaxed from the structure and spin that it has in DD-RSH-CAM, which gave no clearly lower state that it holds tightly. At a charge of −4 the defect was also relaxed from the structure and spin that it has in DD-RSH-CAM, which gave the state that counts, whose gain on relaxing is from there. At a charge of −2 the defect was also relaxed from the structure and spin that it has in DD-RSH-CAM, which gave no clearly lower state that it holds tightly.", "As the Fermi level rises through the gap, the defect's charge goes from +3 to +2, then +1, then 0, then −1, then −3. (+3/+2) lies 0.21 eV above the valence-band top and 9.23 eV below the conduction-band bottom. (+2/+1) lies 0.69 eV above the valence-band top and 8.76 eV below the conduction-band bottom. (+1/0) lies 1.80 eV above the valence-band top and 7.64 eV below the conduction-band bottom. (0/−1) lies 6.61 eV above the valence-band top and 2.84 eV below the conduction-band bottom. (−1/−3) lies 8.86 eV above the valence-band top and 0.59 eV below the conduction-band bottom. It takes more than one electron at once (negative U), and there the charge −2 lies 0.38 eV higher.", "Counting from the valence-band top, the study from r²SCAN's energies, in the same gap, has (+2/+1) at 0.89 eV; (+1/0) at 2.19 eV; (0/−1) at 6.56 eV; (−1/−3) at 8.71 eV.", "At a charge of 0, with two unpaired electrons and 91% of the atoms' spin on one Ni, it has 6 F at 2.11 to 2.14 Å, where Ca had 8 F at 2.35 Å (of which 2 F are now 2.67 Å away). At a charge of +1, with three unpaired electrons and 76% of the atoms' spin on one Ni, it has 8 F at 2.11 Å, where Ca had 8 F at 2.35 Å. At a charge of −1, with one unpaired electron and 91% of the atoms' spin on one Ni, it has 4 F at 2.02 Å, where Ca had 8 F at 2.35 Å (of which 4 F are now 3.32 Å away), and lies 1.1 Å off the site. At a charge of +3, with one unpaired electron and 95% of the atoms' spin on two F, it has 6 F at 1.78 Å, where Ca had 8 F at 2.35 Å (of which 2 F are now 3.09 to 3.33 Å away), and 2 F atoms have moved 0.9 to 1.1 Å off their sites.", "The defect's own relaxation in HSE06 gained 0.28 eV at +4, 0.94 eV at +3, 0.05 eV at +2, 0.02 eV at +1, 0.02 eV at 0, 0.03 eV at −1, 0.09 eV at −2, 0.04 eV at −3 and 0.21 eV at −4.", "At a charge of −1 the defect can capture a hole from the valence-band top, which frees 6.61 eV. Its luminescence isn't settled, since its levels aren't, so these numbers are only for information. The atoms then move, by 9.7 amu^½ Å in mass-weighted distance, and give 2.30 eV to phonons, so the emission peaks at 4.31 eV. Of that relaxation, 0.68 eV is the correction for the cell's size, mostly for the ions' polarisation beyond it. The motion and its forces are only those within the cell. By the forces that set off that motion, the phonons' mean energy is 36 meV, and so the Huang–Rhys factor is 64. That makes the band 0.67 eV wide at half its height in the cold, and 0.87 eV at 300 K. The two states' parabolas cross 2.0 eV up, which is the classical barrier to capture without light. Any error in HSE06's gap passes into these energies.", "At a charge of +3 and −2 at least one starting structure didn't settle, or moved atoms too far out for this cell, and is left out. Where Ni has a partly filled d or f shell, its levels are less sure, since its starting structures and spins come from semilocal functionals, and a hybrid too can misplace such a shell. That near the valence-band top, and at so high a charge, (+3/+2) may not lie in the gap at all, given the error of the correction for the cell's size."], "on DD-RSH-CAM": ["The defect's levels aren't settled, since at a charge of −2 a run didn't finish or didn't settle. The study goes on without counting those runs of the defect, so none of the numbers below is settled.", "Our DFT code then relaxed the perfect cell and twelve of the defect's structures in DD-RSH-CAM, on the same lattice. The perfect cell's atoms hardly moved. DD-RSH-CAM's share of exact exchange falls from 100% at short range to 46% at long range, which is the inverse of the crystal's electronic permittivity, and is half way between at 0.3 Å.", "At each structure's end our DFT code searched for a lower electronic state, with the net spin free. The atoms were held in that search, so it can miss a state that is lower only once they have moved. At a charge of −2 the state that counts is that search's, with two unpaired electrons, and lies 0.38 eV below the state with no net spin from which the search began, which is part of its gain on relaxing. At a charge of −4 the state that counts is that search's, with opposed moments and no net spin, and lies 1.70 eV below the state with no net spin from which the search began, which is part of its gain on relaxing.", "At a charge of +3 the defect was also relaxed from the structure and spin that it has in HSE06, which gave no clearly lower state that it holds tightly. At a charge of −2 the defect was also relaxed from the structure and spin that it has in HSE06, which gave the state that counts, whose gain on relaxing is from there.", "It takes more than one electron at once (negative U), and there the charge +2 lies 1.70 eV higher. (+1/0) lies 4.22 eV above the valence-band top and 9.12 eV below the conduction-band bottom. (0/−1) lies 10.66 eV above the valence-band top and 2.69 eV below the conduction-band bottom. (−1/−3) lies 11.97 eV above the valence-band top and 1.38 eV below the conduction-band bottom.", "Counting from the valence-band top, the study from r²SCAN's energies, in HSE06's gap of 9.4 eV, has (+2/+1) at 0.89 eV; (+1/0) at 2.19 eV; (0/−1) at 6.56 eV; (−1/−3) at 8.71 eV. That puts (+2/+1) 8.56 eV, (+1/0) 7.25 eV, (0/−1) 2.89 eV and (−1/−3) 0.73 eV below HSE06's conduction-band bottom.", "At a charge of 0, with two unpaired electrons and 95% of the atoms' spin on one Ni, it has 6 F at 2.11 to 2.14 Å, where Ca had 8 F at 2.35 Å (of which 2 F are now 2.67 Å away). At a charge of +1, with three unpaired electrons and 88% of the atoms' spin on one Ni, it has 8 F at 2.08 Å, where Ca had 8 F at 2.35 Å. At a charge of −1, with one unpaired electron and 92% of the atoms' spin on one Ni, it has 4 F at 2.02 Å, where Ca had 8 F at 2.35 Å (of which 4 F are now 3.33 Å away), and lies 1.1 Å off the site. At a charge of +3, with three unpaired electrons and 52% of the atoms' spin on one Ni, it has 7 F at 1.87 to 2.26 Å, where Ca had 8 F at 2.35 Å (of which 1 F is now 3.09 Å away), and lies 0.4 Å off the site, and 2 F atoms have moved 1.1 to 1.5 Å off their sites. At a charge of −3, with one unpaired electron and 93% of the atoms' spin on one Ni, it has 1 F at 2.19 Å, where Ca had 8 F at 2.35 Å (of which 7 F are now 2.92 to 3.60 Å away), and lies 1.0 Å off the site, and one F atom has moved 2.0 Å away from the defect's site.", "The defect's own relaxation in DD-RSH-CAM gained 1.33 eV at +4, 0.67 eV at +3, 0.46 eV at +2, 0.11 eV at +1, 0.02 eV at 0, 0.08 eV at −1, 0.60 eV at −2, 0.15 eV at −3 and 1.80 eV at −4.", "At a charge of +1 the defect can capture an electron from the conduction-band bottom, which frees 9.12 eV. Its luminescence isn't settled, since its levels aren't, so these numbers are only for information. The atoms then move, by 4.4 amu^½ Å in mass-weighted distance, and give 2.35 eV to phonons, so the emission peaks at 6.77 eV. Of that relaxation, 0.71 eV is the correction for the cell's size, mostly for the ions' polarisation beyond it. The motion and its forces are only those within the cell. By the forces that set off that motion, the phonons' mean energy is 52 meV, and so the Huang–Rhys factor is 45. That makes the band 0.82 eV wide at half its height in the cold, and 0.94 eV at 300 K. The two states' parabolas cross 4.9 eV up, which is the classical barrier to capture without light. Any error in DD-RSH-CAM's gap passes into these energies.", "At a charge of +3 and −2 at least one starting structure didn't settle, or moved atoms too far out for this cell, and is left out. Where Ni has a partly filled d or f shell, its levels are less sure, since its starting structures and spins come from semilocal functionals, and a hybrid too can misplace such a shell. That near the valence-band top, and at so high a charge, (+4/+3) may not lie in the gap at all, given the error of the correction for the cell's size. That near the conduction-band bottom, and at so high a charge, (−3/−4) may not lie in the gap at all, given the error of the correction for the cell's size."]}, "run_times": ["HSE06 single point, with a search for lower states, in our DFT code, 2 runs (60 atoms): 194 to 431 s each on 8 vCPUs (AMD EPYC).", "HSE06 relaxation, with a search for lower states, in our DFT code, 15 runs (60 atoms): 82 to 3,614 s each on 8 vCPUs (AMD EPYC, Intel Xeon).", "HSE06 band edges of the host in our DFT code (3 atoms): 7 s on 16 vCPUs (AMD EPYC).", "DD-RSH-CAM single point, with a search for lower states, in our DFT code, 2 runs (60 atoms): 270 to 1,683 s each on 8 vCPUs (AMD EPYC, Intel Xeon).", "DD-RSH-CAM relaxation, with a search for lower states, in our DFT code, 15 runs (60 atoms): 139 to 7,883 s each on 8 vCPUs (AMD EPYC, Intel Xeon).", "DD-RSH-CAM band edges of the host in our DFT code (3 atoms): 8 s on 16 vCPUs (AMD EPYC)."]}